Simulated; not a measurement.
{"formula": "NaTbSi2O6", "space_group": "P2_1/c", "property": "band gap", "method": {"name": "HSE06, without phonons or spin–orbit coupling", "program": "our DFT code"}, "notes": ["Real 4f levels can lie within the gap, and absorb light below it.", "Coordinates of k are in the reciprocal axes of the conventional cell.", "The remaining notes are on the crystal's structure and ground state.", "Tb is calculated as trivalent, with its 4f electrons held in the core, so their moment and levels are left out. Its PAW file is pslibrary's, regenerated with an added f projector that was set by agreement with VASP."], "structure": {"cell": {"a": 5.42, "b": 13.767, "c": 7.614, "beta": 109.69}, "sites": [["Na", "4e", 0.1357, 0.2287, 0.0521], ["Tb", "4e", 0.0189, 0.5073, 0.7523], ["Si", "4e", 0.4187, 0.6374, 0.0669], ["Si", "4e", 0.4286, 0.6412, 0.6429], ["O", "4e", 0.2015, 0.5615, 0.0802], ["O", "4e", 0.2121, 0.5673, 0.5157], ["O", "4e", 0.268, 0.136, 0.8337], ["O", "4e", 0.2856, 0.1239, 0.3027], ["O", "4e", 0.3147, 0.7482, 0.0813], ["O", "4e", 0.3868, 0.6229, 0.8451]], "relaxed_in": "r²SCAN", "starting_structure": "a calculated one from the Materials Project"}, "values": {"band_gap_eV": 6.51, "gap_type": "indirect, but nearly direct", "valence_top_at": "zone-boundary point k = (0, 0.5, 0.5)", "conduction_bottom_at": "Γ", "least_direct_gap_eV": 6.53, "least_direct_gap_at": "Γ"}, "ground_state": {"method": "r²SCAN", "program": "our DFT code", "energy_above_hull_meV_per_atom": 0, "band_gap_eV": 5.42, "magnetic_order_without_4f_moments": "none"}, "notes_on_the_results": {"notes": ["The remaining notes are on the crystal's structure and ground state.", "Tb's filled 4f level can really lie above the anions' bands, and narrow the gap greatly. Tb₂O₃'s measured optical gap is 3.8 eV (quoted by Gillen et al., arXiv:1208.0503), while in our test HSE06 gave 5.1 with Tb's 4f shell frozen."], "on_the_method": {"known_error": "In our tests on 19 crystals other than halides to which it gave over 6 eV, HSE06 missed the measured gap, mostly an edge of absorption, by 0.65 eV on average, and was usually too narrow."}}, "run_times": {"this_property": ["Our DFT code, HSE06 single point with band energies (40 atoms, 12 k-points, bands at 6 k-points): 6.4 min on 16 vCPUs (AMD EPYC)."]}}